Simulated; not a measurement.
{"formula": "In3ZrF7", "space_group": "P1", "property": "large polarons", "method": {"name": "r²SCAN+rVV10, by Fröhlich's model and Feynman's solution of it, from the band masses, the Born charges and the vibrations at Γ, with the response to a field in r²SCAN", "program": "dft", "known_error": "In our tests on six simple semiconductors and halides, the electrons' coupling lay within 20% of the value that follows from measurements in five (listed by Devreese, arXiv:cond-mat/0004497) and was half of it in CuCl (whose measured phonon we took from memory), and holes, edges of d or f bands and compounds of Pb, Bi or Po weren't tested."}, "notes": ["Spin–orbit coupling is left out. Where an edge is made of the levels of In, other than s levels, it can change that carrier's mass severalfold, and the other values change with the mass.", "Masses are in electron masses, at the polar phonons' energy from each band edge, and α is the Fröhlich coupling. The model leaves out short-range forces, which can trap a carrier whatever its α.", "Here k is in the reciprocal vectors of the cell that is given.", "The remaining notes are on the crystal's structure and ground state.", "The gap of a halide in r²SCAN+rVV10 is typically 25 to 35% too narrow, by our tests."], "caution": "Some of these results are doubtful; see the notes after them.", "values": {"electron_frohlich_coupling": 3.74, "electron_polaron_binding_meV": 122, "electron_polaron_mass_m_e": 1.5, "hole_frohlich_coupling": 5.19, "hole_polaron_binding_meV": 173, "hole_polaron_mass_m_e": null, "mean_longitudinal_polar_phonon_meV": 31}, "structure": {"cell": {"a": 5.223, "b": 6.39, "c": 6.407, "alpha": 105.53, "beta": 108.59, "gamma": 93.67}, "sites": [["In", "1a", 0, 0, 0], ["In", "1a", 0.2356, 0.77, 0.447], ["In", "1a", 0.7243, 0.1811, 0.4178], ["Zr", "1a", 0.4773, 0.4727, 0.8978], ["F", "1a", 0.1809, 0.3808, 0.5752], ["F", "1a", 0.201, 0.3627, 0.0189], ["F", "1a", 0.3697, 0.7727, -0.0757], ["F", "1a", 0.5876, 0.1721, 0.822], ["F", "1a", 0.7428, 0.5587, 0.7539], ["F", "1a", 0.7596, 0.5726, 0.2164], ["F", "1a", 0.9773, 0.972, 0.6392]], "relaxed_in": "r²SCAN+rVV10", "starting_structure": "a calculated one from the Alexandria database"}, "ground_state": {"method": "r²SCAN+rVV10", "program": "dft", "energy_above_hull_meV_per_atom": 60, "magnetic_order": "none"}, "notes_on_the_results": {"notes": ["ε∞ is 4.08 and ε₀ is 32.0, and 1/ε∞ − 1/ε₀, as a mean over directions, is 0.213. The longitudinal polar modes that screen most lie between 13 and 66 meV. One mean stands for them only roughly.", "Electrons, at a point near k = (−0.27, 0.28, 0.44): the conductivity mass is 0.61, and α uses ⟨√m⟩² = 0.63. Summed over the polar modes, α is 3.74, and with a mean phonon of 31 meV the length √(ħ/2mω) is 14.0 Å. The polaron is bound by 122 meV, and its mass is 1.5.", "Holes, at Γ: the conductivity mass is 1.1, and α uses ⟨√m⟩² = 1.2. Summed over the polar modes, α is 5.19, and with a mean phonon of 31 meV the length √(ħ/2mω) is 10.1 Å. The polaron is bound by 173 meV, and its mass is 7.3. With the band's anisotropy, the coupling is taken to add to the polaron's mass as α = 5.96 would in a round band. By direction and band, the masses run from about 0.59 to 2.5 or more, so one mass stands for them only roughly. The polaron's mass counts as no value, since at so strong a coupling it rises steeply with any error in α, and the carrier may trap itself.", "The remaining notes are on the crystal's structure and ground state.", "The crystal's relaxation moved far from the starting structure."]}, "run_times": {"this_property": ["r²SCAN+rVV10 finite-difference Γ-point phonons with their ground state (11 atoms, 80 k-points): 2.5 min on 16 vCPUs (AMD EPYC).", "r²SCAN DFPT permittivity and Born charges with their ground state (11 atoms, 80 k-points, further k-points of its own for the field's response): 25 s on 16 vCPUs (AMD EPYC).", "r²SCAN+rVV10 single point with band energies, 2 runs (11 atoms, 60 k-points): 15 s (bands at 189 k-points) and 25 s (bands at 392 k-points) on 16 vCPUs (AMD EPYC).", "r²SCAN+rVV10 single point with band energies (11 atoms, 60 k-points, bands at 8 k-points): 8 s on 4 vCPUs (AMD EPYC).", "Together these used 59 vCPU-minutes."]}}